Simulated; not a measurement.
{"formula": "Nd3CuSiS7", "space_group": "P6_3", "property": "infrared spectrum", "method": {"name": "r²SCAN, from the harmonic vibrations at Γ and the Born charges", "program": "our DFT code", "known_error": "In our tests of r²SCAN on 200 measured infrared and Raman lines of 41 crystals, half of the frequencies were within 1.6% and nine in ten within 7%, soft ones worst, but no intensity was compared with a measurement; none of those tests used our PAW files with 4f in the core."}, "notes": ["By symmetry, the optical modes are 12E2, seen in Raman spectra alone; 11A + 11E1, seen in both Raman and infrared spectra; and 12B, seen in neither.", "Only a few kinds of bond are examined in naming a mode's motion, so it may also stretch others.", "The lines are at their harmonic, transverse frequencies. Stability away from Γ wasn't calculated. Intensities are areas, averaged over directions and for a mole of the formula as it's written. A relative one has the largest as 100, and is null where symmetry forbids the line. Brackets give the direction of the field that is absorbed. Only the main shares of the kinetic energy are given.", "The remaining notes are on the crystal's structure and ground state.", "Nd is calculated as trivalent, with its 4f electrons held in the core, so their moment and levels are left out. Its PAW file is pslibrary's, regenerated with an added f projector that was set by agreement with VASP.", "r²SCAN puts Cu's and Ag's filled d levels too high, so such a compound's gap is typically 0.6 to 1.1 eV too narrow, and can close."], "structure": {"cell": {"a": 10.19, "c": 5.782}, "sites": [["Nd", "6c", 0.1246, 0.357, 0], ["Cu", "2a", 0, 0, 0.4748], ["Si", "2b", "1/3", "2/3", 0.5871], ["S", "2b", "1/3", "2/3", 0.2238], ["S", "6c", 0.087, 0.2506, 0.4844], ["S", "6c", 0.113, 0.5881, 0.7292]], "relaxed_in": "r²SCAN", "starting_structure": "a calculated one from the Materials Project"}, "values": {"infrared_active_lines": 22, "strongest_line_cm-1": 258, "its_intensity_km_per_mol": 1552, "total_intensity_km_per_mol": 5232, "highest_polar_longitudinal_frequency_cm-1": 567, "lines": [{"frequency_cm-1": 54, "symmetry": "A (∥ c)", "relative_intensity": 1, "raman_active": true, "kinetic_energy": "Nd 81%"}, {"frequency_cm-1": 75, "symmetry": "A (∥ c)", "relative_intensity": 2, "raman_active": true, "kinetic_energy": "Cu 76%, Nd 15%"}, {"frequency_cm-1": 80, "symmetry": "E1 (⊥ c)", "relative_intensity": 0, "raman_active": true, "kinetic_energy": "Nd 91%"}, {"frequency_cm-1": 83, "symmetry": "E2", "relative_intensity": null, "raman_active": true, "kinetic_energy": "Nd 89%"}, {"frequency_cm-1": 89, "symmetry": "B", "relative_intensity": null, "raman_active": false, "kinetic_energy": "Nd 78%"}, {"frequency_cm-1": 90, "symmetry": "E2", "relative_intensity": null, "raman_active": true, "kinetic_energy": "Nd 82%"}, {"frequency_cm-1": 95, "symmetry": "B", "relative_intensity": null, "raman_active": false, "kinetic_energy": "Cu 92%"}, {"frequency_cm-1": 97, "symmetry": "B", "relative_intensity": null, "raman_active": false, "kinetic_energy": "Nd 88%"}, {"frequency_cm-1": 109, "symmetry": "E1 (⊥ c)", "relative_intensity": 2, "raman_active": true, "kinetic_energy": "Nd 73%, Cu 16%"}, {"frequency_cm-1": 113, "symmetry": "E2", "relative_intensity": null, "raman_active": true, "kinetic_energy": "Nd 55%, Cu 25%, S 18%"}, {"frequency_cm-1": 118, "symmetry": "E2", "relative_intensity": null, "raman_active": true, "kinetic_energy": "Nd 45%, Cu 36%, S 18%"}, {"frequency_cm-1": 129, "symmetry": "E1 (⊥ c)", "relative_intensity": 2, "raman_active": true, "kinetic_energy": "Cu 44%, S 34%, Nd 17%"}, {"frequency_cm-1": 132, "symmetry": "B", "relative_intensity": null, "raman_active": false, "kinetic_energy": "Nd 91%"}, {"frequency_cm-1": 139, "symmetry": "A (∥ c)", "relative_intensity": 4, "raman_active": true, "kinetic_energy": "S 60%, Nd 28%"}, {"frequency_cm-1": 141, "symmetry": "E1 (⊥ c)", "relative_intensity": 45, "raman_active": true, "kinetic_energy": "S 49%, Nd 35%"}, {"frequency_cm-1": 149, "symmetry": "E2", "relative_intensity": null, "raman_active": true, "kinetic_energy": "S 60%, Si 20%, Nd 15%"}, {"frequency_cm-1": 159, "symmetry": "A (∥ c)", "relative_intensity": 3, "raman_active": true, "kinetic_energy": "Nd 77%, S 20%"}, {"frequency_cm-1": 167, "symmetry": "B", "relative_intensity": null, "raman_active": false, "kinetic_energy": "S 64%, Nd 25%"}, {"frequency_cm-1": 174, "symmetry": "E1 (⊥ c)", "relative_intensity": 4, "raman_active": true, "kinetic_energy": "S 92%"}, {"frequency_cm-1": 177, "symmetry": "E2", "relative_intensity": null, "raman_active": true, "kinetic_energy": "S 93%"}, {"frequency_cm-1": 179, "symmetry": "A (∥ c)", "relative_intensity": 51, "raman_active": true, "kinetic_energy": "S 67%, Nd 24%"}, {"frequency_cm-1": 191, "symmetry": "E1 (⊥ c)", "relative_intensity": 2, "raman_active": true, "kinetic_energy": "S 88%"}, {"frequency_cm-1": 210, "symmetry": "B", "relative_intensity": null, "raman_active": false, "kinetic_energy": "S 89%"}, {"frequency_cm-1": 216, "symmetry": "A (∥ c)", "relative_intensity": 0, "raman_active": true, "kinetic_energy": "S 86%"}, {"frequency_cm-1": 219, "symmetry": "E2", "relative_intensity": null, "raman_active": true, "kinetic_energy": "S 97%"}, {"frequency_cm-1": 226, "symmetry": "E2", "relative_intensity": null, "raman_active": true, "kinetic_energy": "S 93%"}, {"frequency_cm-1": 228, "symmetry": "E1 (⊥ c)", "relative_intensity": 4, "raman_active": true, "kinetic_energy": "S 92%"}, {"frequency_cm-1": 244, "symmetry": "A (∥ c)", "relative_intensity": 1, "raman_active": true, "kinetic_energy": "S 94%"}, {"frequency_cm-1": 248, "symmetry": "B", "relative_intensity": null, "raman_active": false, "kinetic_energy": "S 98%"}, {"frequency_cm-1": 258, "symmetry": "E1 (⊥ c)", "relative_intensity": 100, "raman_active": true, "kinetic_energy": "S 83%"}, {"frequency_cm-1": 266, "symmetry": "E2", "relative_intensity": null, "raman_active": true, "kinetic_energy": "S 90%"}, {"frequency_cm-1": 267, "symmetry": "B", "relative_intensity": null, "raman_active": false, "kinetic_energy": "S 96%"}, {"frequency_cm-1": 287, "symmetry": "A (∥ c)", "relative_intensity": 6, "raman_active": true, "kinetic_energy": "S 87%"}, {"frequency_cm-1": 289, "symmetry": "E2", "relative_intensity": null, "raman_active": true, "kinetic_energy": "S 88%"}, {"frequency_cm-1": 292, "symmetry": "B", "relative_intensity": null, "raman_active": false, "kinetic_energy": "S 97%", "motion": "stretches Cu–S"}, {"frequency_cm-1": 299, "symmetry": "E1 (⊥ c)", "relative_intensity": 0, "raman_active": true, "kinetic_energy": "S 93%"}, {"frequency_cm-1": 302, "symmetry": "B", "relative_intensity": null, "raman_active": false, "kinetic_energy": "S 88%"}, {"frequency_cm-1": 309, "symmetry": "A (∥ c)", "relative_intensity": 4, "raman_active": true, "kinetic_energy": "S 96%", "motion": "stretches Cu–S"}, {"frequency_cm-1": 317, "symmetry": "E2", "relative_intensity": null, "raman_active": true, "kinetic_energy": "S 83%, Cu 16%", "motion": "stretches Cu–S"}, {"frequency_cm-1": 319, "symmetry": "E1 (⊥ c)", "relative_intensity": 0, "raman_active": true, "kinetic_energy": "S 82%, Cu 17%", "motion": "stretches Cu–S"}, {"frequency_cm-1": 396, "symmetry": "B", "relative_intensity": null, "raman_active": false, "kinetic_energy": "S 99%"}, {"frequency_cm-1": 398, "symmetry": "A (∥ c)", "relative_intensity": 0, "raman_active": true, "kinetic_energy": "S 100%"}, {"frequency_cm-1": 497, "symmetry": "E1 (⊥ c)", "relative_intensity": 65, "raman_active": true, "kinetic_energy": "Si 62%, S 38%", "motion": "stretches Si–S"}, {"frequency_cm-1": 515, "symmetry": "E2", "relative_intensity": null, "raman_active": true, "kinetic_energy": "Si 61%, S 38%", "motion": "stretches Si–S"}, {"frequency_cm-1": 548, "symmetry": "A (∥ c)", "relative_intensity": 39, "raman_active": true, "kinetic_energy": "Si 61%, S 39%", "motion": "stretches Si–S"}, {"frequency_cm-1": 554, "symmetry": "B", "relative_intensity": null, "raman_active": false, "kinetic_energy": "Si 63%, S 37%", "motion": "stretches Si–S"}]}, "ground_state": {"method": "r²SCAN", "program": "our DFT code", "energy_above_hull_meV_per_atom": 0, "magnetic_order_without_4f_moments": "none"}, "notes_on_the_results": {"notes": ["The Born charges, as means over directions and each element's atoms, are 4.08 for Nd, 0.25 for Cu, 2.92 for Si and −2.20 for S. A line's dipole needn't follow from the mean Born charges, since their principal values run from 3.21 to 5.15 for Nd and from −2.81 to −1.49 for S."]}, "run_times": {"this_property": ["Our DFT code, r²SCAN DFPT Γ-point phonons, permittivity and Born charges with their ground state (24 atoms, 45 k-points, 288-point k-mesh for the field's response in a reduced basis): 25 min on 16 vCPUs (AMD EPYC)."]}}